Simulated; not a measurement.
{"step": "Co(acac)2* → Co(acac)* + acac*", "covered_by": "N(CH3)2*, 4 in the cell, or 2.6 a nm²", "abbreviations": {"acac": "acetylacetonate, C5H7O2"}, "face": "CoSi(100)", "about": "Part of a network of reactions for the thermal atomic layer deposition of CoSi on itself. The slab was cut from the crystal at rev-vdW-DF2's lattice (a = 4.419 Å), and is 7.5 Å thick, with its lowest 50% of atoms held and Co and Si outermost. In rev-vdW-DF2 it had the lowest surface energy, by only 1 to 3%, of 29 endings of 6 low-index faces that aren't polar, each in its smallest cell, at chemical potentials midway between those of the film's equilibria with its two neighbouring solids. In rev-vdW-DF2's tests of this slab with Cl, CO and an adatom, a finer k-mesh than the energies' moved an energy of adsorption by up to 0.008 eV (0.5%), a wider cell (where the site was the same) by 0.005 eV (0.3%), and more held layers by 0.01 eV (0.7%), where the percentages are of those energies' mean size. The clean slab has no moment in rev-vdW-DF2, but r²SCAN+rVV10 has a magnetic state that is 20 meV an atom lower, which isn't used.", "method": "Plane-wave PAW DFT in our DFT code. rev-vdW-DF2 made the structures and vibrations, from starts that learned potentials proposed, and r²SCAN+rVV10, optB88-vdW and RPBE are single points on those structures. optB88-vdW is close kin to rev-vdW-DF2, so their agreement shows little. RPBE has no dispersion, so it binds large fragments too weakly, to the slab and to each other. A star marks what is adsorbed. Energies are electronic, with no zero-point energy unless they say so. PET-MAD ran with D3 dispersion. The slab is Co64Si64, with its lowest 64 atoms held, in a cell of 1.56 nm² by 27.5 Å, with a dipole correction. Its k-mesh is 2×2 shifted for structures and 2×2 shifted for energies, which are extrapolated from a Gaussian smearing of 0.2 eV. Each energy had a search for lower electronic states. rev-vdW-DF2's also tested for a magnet, and the other methods have spin only where it found one. In a bond or a structure the slab's atoms are marked (s) and the layer's (l), and z is from the slab's highest atom under the layer alone. Atoms count as bonded within 1.22 times the sum of their covalent radii plus 0.1 Å, and hollows of different stacking aren't told apart. Wavenumbers are with the slab held still, so by the reduced mass the stretch of a bond to one of its atoms is too low, by up to about half where that atom is much the lighter. The layer is held still too, so the stretch of a heavy atom's bond to one of its light atoms can be several times too low. The layer's copies are spectators, and whatever the equation names is added to them. Every structure has that same count, which stay whole on the slab but are arranged anew, and its energy is taken against the layer alone, as its own search arranged it, which needn't be the lowest way. What is added can squeeze the spectators into the rest of a small cell, which can cost more than on a wide face at this coverage. Only a metal atom that is added, bare or in a complex, may bond to spectators, and not if one of its ligands is their like. Any other bond to one counts as another species, and so as another step. Whether such a layer would form, or last at a process's temperature, isn't tested here. Each reactant and product is at its lowest found, in a cell of its own with the whole layer. But Co(acac)2* was sought by landing the free molecule, so a lower form may lie behind a barrier. A path may pass through such a form, and the values still count from the given one.", "the_layer_alone_in_rev-vdW-DF2": {"copies_by_their_bonds": {"N to 1 Co and 1 Si": 4}}, "search": "The learned potential PET-MAD began 64 scans, tried tops in 96 further arrangements of the spectators, and refined the lowest. DFT tried 4 of its lowest paths, and a lower one may exist. Moves between sites, of the spectators too, are taken to be faster than the step.", "known_errors": ["Against 15 barriers of small molecules on Ru, Rh, Ir and NiAl, derived from measurements (three are those of functionals that match molecular beams, one of them RPBE), the mean absolute error was 0.41 eV (46% of the mean size) in rev-vdW-DF2, 0.50 (55%) in r²SCAN+rVV10, 0.35 (39%) in optB88-vdW and 0.16 (18%) in RPBE. On average rev-vdW-DF2 put the 7 from the gas 0.56 eV (77%) too low, the 5 splittings on the surface 0.29 eV (31%) too low and the 3 recombinations 0.28 eV (22%) too high. In rev-vdW-DF2, 29 differences between them of over 0.2 eV (0.87 on average) were 58% off, and 86% had the right sign. So rev-vdW-DF2 missed our pass mark (0.2 eV and 25%, with differences under 50% off and 85% right in sign). RPBE met it. Trends between faces are barely tested. No measured case had a halogen, a precursor or a large ligand, or was on Mo or a silicide.", "In all 26 whole reactions that were checked against tabulated enthalpies (of metal halides, carbonyls and RuO₄), all four methods put the way from the gaseous precursor to the film too far uphill, by a mean 1.6 to 1.9 eV a molecule (47% to 57% of the mean size). Their spread doesn't show this error, and how it's shared among the steps is unknown.", "That check is of clean faces. Among spectators only two values were checked, water's binding among O on Ru and CO's barrier to burning among O on Rh (with 0.44 of a layer, against the measured 0.5), and the mean absolute error was 0.18 eV (20% of the mean size) in rev-vdW-DF2, 0.33 (37%) in r²SCAN+rVV10, 0.18 (21%) in optB88-vdW and 0.27 (30%) in RPBE. These are too few for a pass.", "A lower arrangement may exist. A fragment that is no step's reactant has seldom had such a start.", "Of 161 random states and tops on covered faces, a search twice as long from another seed found one lower by over 0.1 eV for 29 (18%), by 1.12 eV at most, and only a higher one for 25. It found one for 1 of the 2 that had none.", "In 14 random cases with no spin in the narrower cells, VASP's r²SCAN+rVV10 gave the saddles' heights over their two ends within 0.008 eV of this program's on average (1.0% of their mean size), and 0.04 eV at worst."], "outcome": "On the lowest proposed path DFT couldn't converge this step's saddle, so the barrier is only an estimate, which may be too high or too low. The top is no stationary point: DFT relaxed it with its reacting coordinates held where PET-MAD's path was highest, and with springs on any other bond within the adsorbate that was about to part. ", "top_above_the_reactants_eV": {"clean": {"optB88-vdW": 0.79, "RPBE": 0.57}}, "top_above_the_free_molecule_eV": {"clean": {"rev-vdW-DF2": -2.13, "optB88-vdW": -2.23, "RPBE": 0.34}}, "in_rev-vdW-DF2": {"apart": {"Co(acac)2*": "Co to 1 Co and 1 Si; C to 1 Co (×2); O to 1 Si"}, "at_the_top": {"bonds_to_the_slab_Å": {"Co1–Si(s)": [2.24, 2.31], "Co1–Co(s)": [2.64, 2.71, 2.72], "C6–Co(s)": [2.0], "O7–Si(s)": [1.76], "C8–Co(s)": [2.25], "O15–Si(s)": [1.88], "O29–Si(s)": [1.78]}, "own_bonds_Å": {"C2–C6": 1.51, "Co1–O7": 2.21, "C6–O7": 1.42, "C6–C8": 1.45, "C8–C10": 1.41, "C10–C11": 1.48, "C11–H14": 1.15, "C10–O15": 1.32, "C16–C20": 1.51, "Co1–O21": 1.96, "C20–O21": 1.26, "C20–C22": 1.43, "C22–C24": 1.39, "C24–C25": 1.49, "C24–O29": 1.31}, "bader_charge_e": -2.16, "bader_charges_e": {"Co1": 0.3, "C2": 0.03, "C6": 0.36, "O7": -1.27, "C8": -0.1, "C10": 0.66, "C11": -0.01, "O15": -1.28, "C16": 0.01, "C20": 0.83, "O21": -1.15, "C22": -0.05, "C24": 0.66, "C25": 0.0, "O29": -1.33}, "work_function_eV": {"the_layer_alone": 3.68, "with_it": 3.27}, "moment_of_the_cell_μB": 2.48, "wavenumbers_cm-1": "54 64 80 89 104 109 129 145 147 150 155 162 166 187 190 207 211 226 243 247 274 295 313 324 368 370 403 414 467 486 504 516 520 572 618 622 631 773 791 833 888 918 931 940 978 987 999 1002 1006 1009 1028 1074 1177 1187 1219 1237 1280 1311 1327 1339 1346 1355 1359 1381 1409 1412 1414 1419 1422 1442 1447 1483 1549 2325 2828 2897 2931 2943 2971 2982 2999 2999 3020 3034 3047 3062 3094", "to_the_nearest_spectators_Å": ["Co1–H(l) 2.13", "O29–H(l) 2.21", "O15–H(l) 2.67"], "structure_Å": "Co1 0.00 0.00 1.14; C2 -2.15 3.10 2.63; H3 -2.87 2.45 2.12; H4 -2.64 4.07 2.82; H5 -1.88 2.64 3.60; C6 -0.91 3.30 1.80; O7 -0.12 2.13 1.70; C8 -0.19 4.55 2.03; H9 -0.82 5.31 2.49; C10 1.18 4.89 2.07; C11 1.57 6.21 2.61; H12 0.81 6.67 3.25; H13 2.54 6.16 3.12; H14 1.73 6.90 1.70; O15 2.17 4.22 1.50; C16 0.88 0.33 5.31; H17 -0.12 -0.05 5.56; H18 1.57 0.10 6.14; H19 0.79 1.42 5.22; C20 1.33 -0.24 3.99; O21 0.54 -0.07 3.01; C22 2.57 -0.94 3.95; H23 3.06 -1.13 4.90; C24 3.17 -1.47 2.81; C25 4.31 -2.42 2.90; H26 3.95 -3.45 2.73; H27 5.04 -2.22 2.09; H28 4.81 -2.38 3.88; O29 2.68 -1.20 1.63; Co(s) -1.59 0.23 -0.95; Si(s) 0.55 -0.76 -0.89; Si(s) 0.10 1.98 -0.04; Co(s) 2.15 0.85 -0.27; Co(s) -1.00 -2.23 -0.06; Co(s) -1.01 4.12 -0.03; Si(s) 3.11 4.90 0.03; Si(s) 3.21 -1.32 -0.06; H(l) -1.88 0.33 2.07; H(l) 1.33 -2.94 1.87; H(l) 3.98 2.80 2.85"}}, "notes": ["Each method takes the free molecule at its own lowest spin, with 1 unpaired electron in rev-vdW-DF2, but 3 in r²SCAN+rVV10. On the surface they all began from rev-vdW-DF2's spin, so one that favours another may bind it too weakly, by up to several tenths of an eV.", "On the clean face, the reactants are still whole on both sides of the saddle, so it only changes how they're bound.", "The two faces' tops are bound in unlike ways, so their difference includes a change of path.", "In RPBE the reactant lies above the free molecule at this structure, so barriers and rates from that state mean little there."], "doubts": ["The barrier to getting through the layer from the gas has no estimate here, and may be what limits this step.", "Some of these results are doubtful; see the notes after them."], "notes_on_the_results": {"doubts": ["Co(acac)2* has a moment, but r²SCAN+rVV10 would make the whole slab a magnet. So that method ran without spin, and its energy includes rev-vdW-DF2's change with spin, of -0.40 eV.", "The top has a moment, but r²SCAN+rVV10 would make the whole slab a magnet. So that method ran without spin, and its energy includes rev-vdW-DF2's change with spin, of -0.21 eV.", "The clean face's top has a force of 0.52 eV/Å in the run that gave its energy.", "The clean face's top has a moment, but r²SCAN+rVV10 would make the whole slab a magnet. So that method ran without spin, and its energy includes rev-vdW-DF2's change with spin, of -0.28 eV."]}, "run_times": ["a search for a fragment's layers with the learned potential PET-MAD (218 atoms): 4,322 s on 16 vCPUs (AMD EPYC).", "anneals by molecular dynamics, and relaxations with a learned potential, and not DFT (164 atoms): 59 s on one shared H100.", "relaxations with a learned potential, and not DFT (164 atoms): 1 s on one shared H100.", "rev-vdW-DF2 relaxation of a slab in our DFT code, 4 runs (164 atoms): 173 to 251 s each on 16 vCPUs (Intel Xeon).", "rev-vdW-DF2 single point on a slab in our DFT code, with a search for lower electronic states, 5 runs (164 to 193 atoms): 137 to 5,318 s each on 16 vCPUs (AMD EPYC, Intel Xeon).", "a search for a fragment's poses with the learned potential PET-MAD (157 atoms): 4,146 s on 16 vCPUs (AMD EPYC).", "a search for a step's saddles with the learned potential PET-MAD, 2 runs (157 to 193 atoms): 4,240 to 12,345 s each on 16 vCPUs (AMD EPYC, Intel Xeon).", "a search for a fragment's poses among spectators with the learned potential PET-MAD (193 atoms): 3,599 s on 16 vCPUs (AMD EPYC).", "rev-vdW-DF2 search for a saddle and its ends in our DFT code, with the learned potential PET-MAD choosing the steps (193 atoms): 39,190 s on 16 vCPUs (Intel Xeon).", "r²SCAN+rVV10 single point on a slab in our DFT code, with a search for lower electronic states, 2 runs (164 to 193 atoms): 247 to 887 s each on 16 vCPUs (AMD EPYC, Intel Xeon).", "optB88-vdW single point on a slab in our DFT code, with a search for lower electronic states, 2 runs (164 to 193 atoms): 182 to 1,902 s each on 16 vCPUs (Intel Xeon).", "RPBE single point on a slab in our DFT code, with a search for lower electronic states, 2 runs (164 to 193 atoms): 53 to 999 s each on 16 vCPUs (AMD EPYC, Intel Xeon).", "rev-vdW-DF2 force constants of an adsorbate by finite differences in our DFT code, 5 runs (193 atoms): 1,742 to 4,164 s each on 16 vCPUs (AMD EPYC, Intel Xeon)."]}